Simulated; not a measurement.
{"formula": "KLi2NbSe4", "space_group": "I-42m", "property": "relaxed structure and formation energy", "method": {"name": "r²SCAN+rVV10", "program": "dft"}, "notes": ["A learned potential took the relaxation's first steps, and DFT finished it. No distortion of lower symmetry was looked for, except any that an order of spins or orbitals brings, so the crystal may be unstable against one.", "The hull is built from a list of measured and predicted phases of these elements, in the same method. Most of those were relaxed by a learned potential and then loosely by DFT, which in a few left the potential's cell as it was.", "In our tests the cohesive energies of 22 transition metals missed by 0.4 eV per atom on average, and a compound carries its elements' errors in proportion.", "The formation energy is relative to bcc K, bcc Li, bcc Nb and trigonal Se.", "Our list of phases has no other structure of this formula, so none was compared.", "The gap in r²SCAN+rVV10 is typically 20 to 30% too narrow, by our tests."], "structure": {"cell": {"a": 7.007, "c": 8.65}, "sites": [["K", "2a", 0, 0, 0], ["Li", "4d", 0, 0.5, 0.25], ["Nb", "2b", 0, 0, 0.5], ["Se", "8i", 0.1987, 0.1987, 0.3402]], "relaxed_in": "r²SCAN+rVV10", "before_relaxation": {"source": "a calculated one from the Alexandria database", "space_group": "I-42m", "cell": {"a": 7.051, "c": 9.005}, "sites": [["K", "2a", 0, 0, 0], ["Li", "4d", 0, 0.5, 0.25], ["Nb", "2b", 0, 0, 0.5], ["Se", "8i", 0.198, 0.198, 0.3432]]}}, "values": {"formation_energy_eV_per_atom": -1.185, "energy_above_hull_meV_per_atom": 47, "cohesive_energy_eV_per_atom": 3.9, "band_gap_eV": 1.82, "gap_is_direct": true, "least_direct_gap_eV": 1.82, "density_g_per_cm3": 3.61, "volume_Å3_per_atom": 26.54, "magnetic_order": "none", "dimensions_of_bonding": 3, "is_polar": false, "nearest_neighbours_Å": {"Nb–Se": 2.41, "Li–Se": 2.65, "K–Se": 3.29}, "neighbours": {"K": "8 Se (4 at 3.29 and 4 at 3.54 Å) [KSe₈ triangular dodecahedron]", "Li": "4 Se at 2.65 Å [LiSe₄, with angles of 95 and 146°]", "Nb": "4 Se at 2.41 Å [NbSe₄ tetrahedron]", "Se": "1 Nb at 2.41 Å, 2 Li at 2.65 Å and 2 K at 3.29 and 3.54 Å"}, "lowest_mixture_of_other_formulas": [{"formula": "Li2Se", "space_group": "Fm-3m", "share_of_atoms": 0.345, "formation_energy_eV_per_atom": -1.42, "structure_is_from": "the Materials Project"}, {"formula": "K3NbSe4", "space_group": "Pnma", "share_of_atoms": 0.333, "formation_energy_eV_per_atom": -1.315, "structure_is_from": "the Materials Project"}, {"formula": "NbSe3", "space_group": "P2_1/m", "share_of_atoms": 0.207, "formation_energy_eV_per_atom": -0.801, "structure_is_from": "the Materials Project"}, {"formula": "Li9Nb14Se28", "space_group": "P-1", "share_of_atoms": 0.115, "formation_energy_eV_per_atom": -1.204, "structure_is_by_analogy": true}], "energy_above_that_mixture_meV_per_atom": 47}, "notes_on_the_results": {"notes": ["Through its 4 Se, Li shares corners with 4 Li (Li–Se–Li 139°) and 4 Nb. Through its 4 Se, Nb shares corners with 8 Li. That count leaves out K.", "No moments survive from a start with parallel spins.", "The band gap is direct, at the zone-boundary point k = (0, 0, 1). Here k is in the reciprocal axes of the conventional cell."], "on_the_method": {"known_error": "On compounds with a large volume per atom in our tests, it missed measured formation enthalpies by 0.06 eV per atom and volumes by 1.7% on average. Its competing phases and elements may have used any of our builds. Put on one zero, their energies agreed within 0.13 meV per atom in nine of ten, but about one magnetic run in fifty ended in another state."}}, "run_times": {"relaxation_and_ground_state": ["The learned potential PET-MAD, first guess at the structure, which DFT may not use (8 atoms): 15 s on 4 vCPUs (Intel Xeon).", "r²SCAN+rVV10 single point, 2 runs (8 atoms): 16 s (75 k-points, spin-polarised) and 16 s (192 k-points) on 4 vCPUs (Intel Xeon).", "r²SCAN+rVV10 relaxation (8 atoms, 75 k-points, 6 steps): 12 s on 4 vCPUs (Intel Xeon).", "r²SCAN+rVV10 single point with band energies, 2 runs (8 atoms, 75 k-points): 7 s (bands at 12 k-points) and 21 s (bands at 59 k-points) on 4 vCPUs (Intel Xeon).", "Together these used 5.8 vCPU-minutes."]}}